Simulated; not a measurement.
{"series": "The residual resistivity of IrAl (CsCl type) with Cl on sites of Ir", "what_changes": "their number", "about": "These values are gathered from the members' own records, and the series may have further members that aren't given here. A pair of members is compared in the methods that have both. The methods disagree on it if two put it in opposite orders, each by more than any stated margin, and it's otherwise too close to tell if one is within that margin. Signs are counted likewise. A percentage is null where the mean size is within the margin. Agreement between methods doesn't show that they're right.", "quantities": [{"quantity": "the residual resistivity, in µΩ·cm", "methods_and_checks": ["The Kubo–Greenwood formula on plane-wave DFT in VASP, with our own extrapolation from an added scattering rate η to none, in three random supercells of about 200 sites, with their atoms at rest after relaxations by a learned potential and then PBEsol. The cells' scatter leaves a value unsure by several per cent or more, in all the methods alike, so close members' order is unsure. We didn't calculate whether a crystal would hold so much disorder. We compared about 680 of our results with about 3 defects for each 100 sites, in PBEsol, with the dilute limit by another method and program, which they needn't match exactly. In hosts with ample carriers, about 530 defects with no spin gave a median of 0.99 times that limit, with four fifths between 0.78 and 1.22 times, and all between 0.3 and 2.5. Another 70 weak scatterers, whose limit is under 5 µΩ·cm, gave 0.8 to 2.3 times, and 34 that were run with spin 0.2 to 1.9. In semimetals and other hosts with few carriers, 46 gave 0.1 to 3.3 times. That leaves out the cases that we call unresolved and ten whose guests lay in another place, and no larger amount was compared. The functionals share these errors, so their spread is no bound on them. This method narrowly passed its lab check on crystals. r²SCAN (or PBEsol, for three with moments) was off by a factor of 1.32 on average, where our limit for passing is 1.35, against the measured residual resistivities of 21 crystals with 2 to 26% of vacancies or solutes. It gave 0.6 to 1.3 times the measured value, but 3.5 times for one nitride whose perfect crystal is unstable. It put in the right order all ten pairs that differ only in amount, and whose measured values differ by over 20%. None had interstitials or exchanged atoms, and none was of NiAl, TiN, Ru, Mo, Rh or Ir."], "members": [{"member": "2.8 for each 100 of all its sites, which is 6% of its Ir sites", "note": "In r²SCAN a higher range of η moves the value by over 20%. Spin–orbit coupling, which these values lack, raised the resistivity of a lone defect of their sort by 16% in our other runs. In the relaxation up to 5 of a cell's atoms on sites moved by over 0.6 Å, so many of its defects may have changed their form, and the name says only how they began.", "r²SCAN": 79.4, "PBEsol": 83.5, "LDA": 82.5}, {"member": "6.1 for each 100 of all its sites, which is 12% of its Ir sites", "note": "Spin–orbit coupling, which these values lack, raised the resistivity of a lone defect of their sort by 16% in our other runs. In the relaxation up to 14 of a cell's atoms on sites moved by over 0.6 Å, so many of its defects may have changed their form, and the name says only how they began. A relaxation stopped early, with forces of up to 0.10 eV/Å and pressures of up to 0.3 GPa.", "r²SCAN": 139.0, "PBEsol": 141.0, "LDA": 141.0}, {"member": "11.8 for each 100 of all its sites, which is 24% of its Ir sites", "note": "Spin–orbit coupling, which these values lack, raised the resistivity of a lone defect of their sort by 16% in our other runs. In the relaxation up to 35% of a cell's atoms on sites moved by over 0.6 Å, so the lattice has partly rebuilt itself, and the name says only how it began. A cell changed its shape by 7%, which a film's surroundings might not allow. A relaxation stopped early, with forces of up to 0.15 eV/Å and pressures of up to 0.1 GPa.", "r²SCAN": 294.0, "PBEsol": 272.0, "LDA": 267.0}], "agreement": {"margin": 2.0, "all methods": {"on_each_member's_sign": {"agree": 3, "disagree": 0}, "on_each_pair's_order": {"agree": 3, "disagree": 0}}, "PBEsol against r²SCAN": {"on_each_member's_sign": {"agree": 3, "disagree": 0}, "on_each_pair's_order": {"agree": 3, "disagree": 0}, "mean_difference": -5.3, "mean_absolute_difference_as_percent_of_the_mean_size": 5.5, "mean_absolute_difference_in_changes_between_members_as_percent_of_their_mean_size": 12.2}, "LDA against r²SCAN": {"on_each_member's_sign": {"agree": 3, "disagree": 0}, "on_each_pair's_order": {"agree": 3, "disagree": 0}, "mean_difference": -7.3, "mean_absolute_difference_as_percent_of_the_mean_size": 6.3, "mean_absolute_difference_in_changes_between_members_as_percent_of_their_mean_size": 14.0}}}]}